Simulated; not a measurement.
{"formula": "BaMgCoF6", "space_group": "C2/c", "property": "dielectric response", "method": {"name": "r²SCAN+U (U = 2.3 eV on Co) finite displacements for the vibrations and the Born charges, by forces and Berry phases, and HSE06 perturbation theory for the electronic permittivity, at 0 K, in its magnetic order", "program": "dft", "known_error": "In our tests of this method on magnetic insulators in which HSE06 gave a value, most of them with a U, the electronic permittivity was typically 5% from the measured one (12 crystals, whose mean errors reached 10%), and the static one typically 7% (15, many measured at room temperature, whose mean errors reached 21%)."}, "notes": ["Perturbation theory here doesn't take r²SCAN with spin, so the electronic permittivity is HSE06's, on the same structure.", "The indices and the reflectance, at normal incidence, hold well below the gap and above the vibrations, and the polarisability is by Clausius and Mossotti's relation. A single permittivity is a mean over directions, and the single index and the reflectance follow from the mean electronic permittivity. The principal indices are listed lowest first, and the birefringence is their spread.", "Tensors have x along a and y in the plane of a and b, and a Born tensor is that of the atom at its site's listed position, with a row for each direction of the field. An element's sites are numbered in the structure's order.", "The listed frequencies are harmonic, at Γ and transverse, with each degenerate set given once. Stability away from Γ wasn't calculated.", "The remaining notes are on the crystal's structure and ground state.", "The crystal's structure is within 0.1 Å of space group P-31c.", "In our tests on five chlorides and bromides, the gap in r²SCAN with a U was up to 1.5 eV too narrow. We have tested no fluoride, whose gap may be several eV too narrow.", "r²SCAN+U can choose the wrong magnetic order, or give one to a crystal that really has none.", "With a U, an order of the d orbitals can distort a crystal far more than it really does."], "caution": "The crystal's structure or ground state is in some doubt; see the notes after the results.", "structure": {"cell": {"a": 5.33, "b": 9.277, "c": 11.127, "beta": 90.07}, "sites": [["Ba", "4a", 0, 0, 0], ["Mg", "4e", 0, 0.3344, 0.25], ["Co", "4e", 0, 0.667, 0.25], ["F", "8f", 0.1167, 0.4964, 0.3524], ["F", "8f", 0.1815, 0.1906, 0.3508], ["F", "8f", 0.1936, 0.1864, 0.8503]], "relaxed_in": "r²SCAN+U (U = 2.3 eV on Co)", "starting_structure": "a calculated one from the Alexandria database"}, "values": {"static_permittivity": 7.22, "electronic_permittivity": 2.07, "ionic_permittivity": 5.15, "refractive_index": 1.44, "principal_refractive_indices": [1.438, 1.438, 1.439], "birefringence": 0.001, "reflectance_below_the_gap": 0.032, "electronic_polarisability_Å3_per_formula_unit": 8.63, "static_permittivity_tensor": [[7.1, 0, 0.29], [0, 6.59, 0], [0.29, 0, 7.96]], "electronic_permittivity_tensor": [[2.07, 0, 0], [0, 2.07, 0], [0, 0, 2.07]], "born_charges_e": [{"site": "Ba", "mean": 2.61, "tensor": [[2.49, -0.05, -0.01], [0.05, 2.48, 0], [-0.01, 0, 2.86]]}, {"site": "Mg", "mean": 1.98, "tensor": [[2.08, 0, 0], [0, 2.09, 0], [0, 0, 1.79]]}, {"site": "Co", "mean": 2.1, "tensor": [[2.23, 0, 0.04], [0, 2.14, 0], [0.03, 0, 1.93]]}, {"site": "F1", "mean": -1.11, "tensor": [[-1.11, 0.09, -0.37], [0.06, -1.14, 0.12], [-0.35, 0.12, -1.09]]}, {"site": "F2", "mean": -1.12, "tensor": [[-1.21, 0, 0.28], [-0.01, -1.03, 0.25], [0.26, 0.26, -1.11]]}, {"site": "F3", "mean": -1.12, "tensor": [[-1.08, 0.05, 0.08], [0.06, -1.18, 0.38], [0.08, 0.38, -1.09]]}], "infrared_active_frequencies_cm-1": [74, 77, 78, 99, 100, 101, 120, 128, 164, 176, 190, 193, 230, 271, 277, 279, 294, 314, 315, 369, 375, 378, 407, 429, 435, 437, 449], "permittivity_that_each_adds": [1.41, 0.0, 0.0, 0.64, 0.3, 0.9, 0.01, 0.0, 0.0, 0.03, 0.11, 0.06, 0.17, 0.15, 0.0, 0.04, 0.09, 0.01, 0.01, 0.32, 0.34, 0.1, 0.0, 0.26, 0.09, 0.09, 0.0], "other_optical_frequencies_cm-1": [72, 73, 92, 115, 133, 171, 180, 198, 200, 231, 276, 281, 284, 299, 319, 320, 373, 379, 386, 404, 441, 443, 446, 524], "highest_polar_longitudinal_frequency_cm-1": 529}, "ground_state": {"method": "r²SCAN+U", "program": "dft", "energy_above_hull_meV_per_atom": 30, "magnetic_order": "ferromagnetic", "kind_of_order_is_decided_in_this_method": false}, "notes_on_the_results": {"notes": ["Of the 5.15 that the ions add to the mean permittivity, 1.41 comes from the vibration at 74 cm⁻¹ (kinetic energy 65% F and 33% Ba), 0.90 from that at 101 cm⁻¹ (54% Ba and 33% F) and 0.64 from that at 99 cm⁻¹ (56% F and 37% Ba). The polar vibrations' mean frequency, weighted by what each adds and taken over inverse squares, is 106 cm⁻¹.", "The lowest optical vibration's kinetic energy is 59% F, 30% Co and 11% Mg, and the highest one's 48% F, 40% Mg and 12% Co.", "The structure's symmetry forbids piezoelectricity.", "For comparison, the crystal was relaxed again and calculated wholly in PBEsol, with a U of 3.32 eV on Co. Its volume there is 0.9% smaller. Its gap on the k-mesh is then 3.39 eV. That gives a mean electronic permittivity of 2.26 and a static one of 7.53, with the lowest vibration at 73 cm⁻¹. That relaxation, and any run in PBEsol with phonons or Berry phases, count in this record's times, but not in its values.", "The remaining notes are on the crystal's structure and ground state.", "The crystal's relaxation began in space group P-31c with 18 atoms in the primitive cell, and didn't keep that symmetry.", "The magnetic order is undecided, since the lowest states are too close to rank with confidence."]}, "run_times": {"this_property": ["r²SCAN+U finite-difference Γ-point phonons with their ground state (18 atoms, 30 k-points, spin-polarised): 3.7 min on 16 vCPUs (AMD EPYC).", "r²SCAN+U single point with Berry-phase polarisation (18 atoms, 50 k-points, spin-polarised): 29 s on 4 vCPUs (AMD EPYC).", "r²SCAN+U single point with Berry-phase polarisation, 27 runs (18 atoms, 50 k-points, spin-polarised): 11 to 24 s each on 16 vCPUs (AMD EPYC), summing to 8.5 min.", "HSE06 single point (18 atoms, 12 k-points, spin-polarised): 2.6 min on 16 vCPUs (AMD EPYC).", "HSE06 DFPT permittivity and Born charges with their ground state (18 atoms, 12 k-points, further k-points of its own for the field's response, spin-polarised): 5.7 min on 16 vCPUs (AMD EPYC).", "PBEsol+U single point, 4 runs (18 atoms, spin-polarised): from 13 s (24 k-points, light settings) to 17 s (30 k-points) on 4 vCPUs (AMD EPYC), summing to 60 s.", "PBEsol+U search for the lowest filling of the orbitals, 2 runs (18 atoms, 12 k-points, spin-polarised, light settings): 12 s to 2.0 min each on 4 vCPUs (AMD EPYC).", "PBEsol+U relaxation, 2 runs (18 atoms, spin-polarised): 14 s (30 k-points, 6 steps) and 19 s (147 k-points, 2 steps) on 16 vCPUs (AMD EPYC).", "PBEsol+U single point with band energies, 2 runs (18 atoms, 147 k-points, spin-polarised): 24 s (bands at 42 k-points) and 33 s (bands at 99 k-points) on 16 vCPUs (AMD EPYC).", "PBEsol+U DFPT Γ-point phonons, permittivity and Born charges with their ground state (18 atoms, 30 k-points, spin-polarised): 12 min on 16 vCPUs (AMD EPYC).", "Together these used 9.3 vCPU-hours."]}}